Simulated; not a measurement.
{"formula": "Na3LiNp2S6", "space_group": "C2/m", "property": "Bader charges", "method": {"name": "r²SCAN, with Bader's analysis of the density", "program": "our DFT code", "known_error": "In our tests on over 100 crystals, our DFT code's and VASP's mean charges of an element differed by 0.01 e in the median, and by about 0.3 e at most, in perchlorates, where our DFT code's match a calculation with all the electrons."}, "notes": ["A Bader charge is not an oxidation state: in a salt it's usually smaller, and in an alloy it also counts how the atoms share the space.", "Our own script averages the atoms' charges, and gives any maximum of the density on a bond between two like atoms of a non-metal or metalloid to those atoms.", "The values leave out spin–orbit coupling.", "The remaining notes are on the crystal's structure and ground state.", "A partly filled 5f shell has several states in r²SCAN, and a calculation can end in one that is up to 0.1 eV per atom above the lowest, with another gap and another ranking of the magnetic orders.", "The ground state's moments on neptunium are the spins alone, without the orbital moments that spin–orbit coupling brings. The real moments on neptunium, and their order, may be quite different, or they may vanish.", "r²SCAN puts the filled 5f levels of neptunium too high and the empty ones too low, so the real gap may be much wider than r²SCAN's.", "With spin–orbit coupling a gap in r²SCAN is usually too narrow, so it needn't be nearer the real one than the gap without.", "r²SCAN can choose the wrong magnetic order, or give one to a crystal that really has none."], "structure": {"cell": {"a": 6.886, "b": 11.918, "c": 6.956, "beta": 109.24}, "sites": [["Na", "2a", 0, 0, 0], ["Na", "4g", 0, 0.3386, 0], ["Li", "2d", 0, 0.5, 0.5], ["Np", "4h", 0, 0.167, 0.5], ["S", "4i", 0.2311, 0, 0.7272], ["S", "8j", 0.2482, 0.3276, 0.7267]], "relaxed_in": "r²SCAN", "starting_structure": "a calculated one from the Alexandria database"}, "values": {"mean_charges_e": {"Na": 0.87, "Li": 0.92, "Np": 2.05, "S": -1.27}, "mean_basin_volumes_Å3": {"Na": 9.4, "Li": 4.2, "Np": 18.9, "S": 33.2}}, "ground_state": {"method": "r²SCAN", "program": "our DFT code", "energy_above_hull_meV_per_atom": 0, "magnetic_order": "antiferromagnetic"}, "run_times": {"this_property": ["Our DFT code, r²SCAN single point with Bader charges (24 atoms, 80 k-points, spin-polarised): 4.6 min on 16 vCPUs (Intel Xeon)."]}}